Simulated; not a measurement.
{"formula": "Sr2InSbP", "space_group": "P2_1/m", "property": "orbital make-up of the electronic states", "method": {"name": "r²SCAN+rVV10, with Löwdin's projections of the states", "program": "our DFT code", "known_error": "In our tests on 61 crystals, our DFT code and VASP agreed within 0.05 eV on a centre and 1 point on a share nine times in ten, but another choice of orbitals often changes a share by 10 to 60% of itself, and typically moves a centre by 0.1 eV, or by 0.3 for an early metal's d and 0.7 for a metal's p."}, "notes": ["Our DFT code projects the states on free atoms' orbitals, made orthogonal by Löwdin's method, and our own script averages over energy, so counts and shares are approximate.", "A shell's centre is the mean energy of the middle 80% of its filled states, over all its element's atoms, and its marks are the means around their 10% and 90% points. Its count includes its share of the bonds, so a formally empty shell has one too.", "Energies are from the Fermi level, and states are counted down to −17 eV. A shell may have gaps between its marks, so its centre is a mean and needn't be a level. Weight in a distant band can pull a mark far out, and the centre too.", "Densities of states are of both spins, and are converged to about 5%, except beside narrow peaks and in dips. Those at the Fermi level are averaged over about 0.1 eV, so beside a steep edge they take in its tail.", "The rest of the states lies in shells that aren't named, such as most elements' outer s, or in no orbital, as between the atoms. Most metals' empty p shells aren't projected on, so their neighbours' counts and shares take in part of that weight.", "The empty d shell of Sr is projected on for the shares, and not for the counts.", "The d shell of Sr is wide enough to take in part of the neighbours' states, so its weight at the Fermi level can be too high.", "These states are calculated without spin–orbit coupling, which would split In 5p and Sb 5p."], "structure": {"cell": {"a": 8.001, "b": 4.403, "c": 9.678, "beta": 107.35}, "sites": [["Sr", "2e", 0.1932, 0.25, 0.462], ["Sr", "2e", 0.1947, 0.25, 0.8958], ["In", "2e", 0.4942, 0.25, 0.2982], ["Sb", "2e", 0.7389, 0.25, 0.8195], ["P", "2e", 0.8127, 0.25, 0.3175]], "relaxed_in": "r²SCAN+rVV10", "starting_structure": "a calculated one from the Alexandria database"}, "values": {"filled_shells": {"In 5s": {"electrons_per_atom": 1.3, "centre_eV": -5.91, "lower_mark_eV": -10.1, "upper_mark_eV": -2.3}, "In 5p": {"electrons_per_atom": 2.1, "centre_eV": null, "lower_mark_eV": null, "upper_mark_eV": -0.4}, "Sb 5s": {"electrons_per_atom": 1.7, "centre_eV": -9.13, "lower_mark_eV": -9.9, "upper_mark_eV": -6.0}, "Sb 5p": {"electrons_per_atom": 4.2, "centre_eV": -2.17, "lower_mark_eV": -4.5, "upper_mark_eV": -1.0}, "P 3p": {"electrons_per_atom": 4.6, "centre_eV": -2.19, "lower_mark_eV": -3.9, "upper_mark_eV": -1.3}}, "states_at_the_fermi_level_per_eV_per_atom": 0.41, "mean_states_per_eV_per_atom_in_ranges_from_the_fermi_level": {"−1.5 to 0 eV": 0.34, "−0.3 to 0 eV": 0.53, "0 to 0.3 eV": 0.25, "0 to 1.5 eV": 0.27}, "shares_at_the_fermi_level_percent": {"Sr 4d": 28, "In 5p": 25, "Sb 5p": 21, "P 3p": 12, "In 5s": 7, "Sb 5s": 1, "the rest": 6}, "states_at_the_fermi_level_per_eV_per_atom_of_its_element": {"Sr 4d": 0.28, "In 5s": 0.15, "In 5p": 0.52, "Sb 5s": 0.016, "Sb 5p": 0.44, "P 3p": 0.25}}, "ground_state": {"method": "r²SCAN+rVV10", "program": "our DFT code", "energy_above_hull_meV_per_atom": 121, "magnetic_order": "none"}, "notes_on_the_results": {"notes": ["Part of In 5p lies far down, among the s bands, which pull its lower mark down to −9.5 eV, and can pull its centre too, which comes out at −3.35 eV, so neither is given as a value.", "Within 1.5 eV of the Fermi level the density of states, per eV and atom and averaged over about 0.1 eV, is highest (1.18) at the lower end of that range. Within 1.5 eV of the Fermi level it is lowest (0.037) at −0.60 eV."]}, "run_times": {"this_property": ["Our DFT code, r²SCAN+rVV10 single point with density of states, 2 runs (10 atoms, 160 k-points, 945-point k-mesh for the density of states): 42 to 47 s each on 16 vCPUs (AMD EPYC).", "Of these, the runs added for the analysis of the shells (methods run: r²SCAN+rVV10) used 11 vCPU-minutes.", "Of these, the runs added for the analysis of the Fermi level (methods run: r²SCAN+rVV10) used 13 vCPU-minutes.", "A calculation may also rest on runs that weren't added for it."]}}